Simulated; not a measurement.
{"material": "amorphous SiO₂/largely crystalline HfO₂ with an oxide layer of 50% Be and 50% Cs", "family": "dipole layers between amorphous silica and largely crystalline hafnia", "design": {"dopant": "Cs", "codopant": "Be", "share": 50}, "added_cations_1e14_per_cm2": {"Be": 3.63, "Cs": 3.63}, "method": "Learned potentials made this structure. NEP89 quenched the two films, and PET-MAD relaxed them, and then, with every mass set to 25 u, melted the middle of the stack at 5000 K, held it at 3200 K for 4.5 ps, cooled it to 1400 K in 9 ps and then to 100 K, and relaxed it. r²SCAN at 500 eV (PAW, Γ point, dipole correction) then relaxed it for up to 12 steps, towards 0.12 eV/Å. Atoms tagged 0 stayed where the potentials put them, and those tagged 2 moved as one body. The undoped stacks' and crystalline oxides' values were calculated beforehand in the DFT code, with the same PAW files. A threshold shift is the vacuum step of a blank, which is the same stack with a layer of HfO₂, less this stack's.", "check_against_measurements": "This method missed its check: for six elements, differences between mean shifts were 0.32 V off, where 0.25 was allowed and predicting no change gives 0.44. That supports a large change's direction, and not its size. The other quantities are unchecked. No measured shift was compared for Be. No measured shift was compared for Cs.", "limits": "There is no silicon channel, gate metal or fixed charge, and the layer was put at the interface by hand. The potentials have no explicit long-range electrostatics. PET-MAD's energies favour large dipoles more than r²SCAN's do, so it probably exaggerates differences between layers. The slab's free faces can set its gap. The melt's height is fixed by an assumed volume for each oxide, which the added thickness mostly repeats.", "note": "This is one small glass. Its step scatters from glass to glass by 0.6 to 1.2 V, depending on the layer, so only the mean of many is a prediction. A state's shares are as the DFT code divides it among the atoms, and another division would give other shares.", "zero_of_the_shifts": "The blank only adds HfO₂ to HfO₂, which should shift nothing, yet its vacuum step lies 0.26 ± 0.05 V from that of the stack with no layer, for an unknown cause. So the zero of these shifts is unsure by about that much, and those from the blank were mostly more negative than the measured ones.", "threshold_shift_of_all_cells_V": {"mean": -1.373, "standard_error": 0.101, "cells": 124, "mean_from_the_stack_with_no_layer": -1.105}, "r2SCAN": {"vacuum_step_hafnia_less_silica_eV": -0.029, "slab_gap_eV": 3.883, "highest_filled_state_shares": {"Si": 0.05, "O": 0.93, "Hf": 0.0, "Be": 0.0, "Cs": 0.02}, "lowest_empty_state_shares": {"Si": 0.33, "O": 0.63, "Hf": 0.01, "Be": 0.0, "Cs": 0.03}, "threshold_shift_V": -1.837, "largest_force_left_eV_per_angstrom": 0.055, "dopants": {"Be": {"effective_coordination_number": 2.97, "oxygen_bond_angstrom": 1.536, "share_of_its_oxygens_on_Si": 0.33, "share_of_its_oxygens_on_Hf": 0.67}, "Cs": {"effective_coordination_number": 7.33, "oxygen_bond_angstrom": 3.269, "share_of_its_oxygens_on_Si": 0.72, "share_of_its_oxygens_on_Hf": 0.31}}, "Si_O_Si_bridges": 44, "oxygens_on_one_Si": 8, "O_O_bonds": 0}, "structure_from_the_learned_potentials": {"cell_angstrom": [10.5, 10.5, 29.0], "elements": "Si O O O O Si O Si O O O O O O O O Si O O O O Si Si O Si Si Si Si O O O O O O O O O Si O O O Si Si O O O Si O Si Si Si Si O O Si O O O O O O O Si Si O O Si Si O Si O O O O O O O Hf O O O O O O Hf Hf Hf Hf Hf Hf Hf O O Hf Hf Hf Hf Hf Hf Hf Hf Hf Hf O O O O O Hf O O O Hf O O Hf O O O O O O O O O O O O O Hf O O Hf O O O O O Hf O O O O O O O O Be Cs Cs O O Cs Be Be Cs Be O", "tags": "00000110011001011111111110001000100000011011111001110100100101001111111022111212111212111222212111111221221221112122111222122212221122221112211211111111111111", "positions_angstrom": [[9.438, 1.567, 7.324], [3.667, 6.087, 7.483], [10.252, 8.343, 5.703], [7.912, 2.169, 7.476], [0.241, 3.894, 8.605], [9.124, 7.819, 9.52], [3.874, 6.108, 18.077], [0.986, 3.529, 7.231], [6.335, 0.138, 7.238], [6.894, 5.643, 11.601], [6.85, 1.945, 11.535], [3.45, 8.221, 9.006], [4.907, 9.695, 5.346], [10.366, 1.193, 13.98], [9.073, 8.654, 8.202], [0.383, 3.283, 12.426], [0.594, 4.935, 12.355], [5.395, 10.005, 13.493], [0.766, 5.235, 10.714], [1.242, 9.108, 12.374], [9.883, 9.127, 10.289], [6.366, 6.951, 10.783], [7.961, 9.036, 16.317], [1.772, 5.446, 13.208], [10.076, 4.899, 9.666], [6.342, 1.71, 7.593], [2.511, 9.424, 8.416], [1.383, 8.343, 5.906], [8.928, 10.242, 15.738], [2.467, 2.821, 7.354], [5.47, 8.047, 7.286], [5.261, 2.635, 6.777], [7.873, 3.714, 13.014], [9.355, 0.16, 6.543], [1.267, 4.969, 6.557], [10.402, 2.577, 6.468], [9.43, 6.233, 8.943], [3.481, 10.419, 5.758], [10.253, 1.352, 8.718], [1.902, 10.152, 9.754], [5.426, 6.549, 9.495], [2.72, 5.62, 6.236], [2.087, 10.041, 11.469], [8.812, 4.214, 10.458], [5.9, 1.769, 9.167], [5.539, 7.84, 11.862], [0.384, 1.679, 12.489], [7.583, 8.795, 5.958], [6.082, 9.27, 6.423], [6.953, 2.386, 13.084], [5.151, 9.45, 12.036], [6.719, 0.932, 10.314], [2.229, 6.995, 5.473], [8.088, 0.432, 9.646], [9.071, 9.065, 6.614], [2.196, 9.582, 5.188], [9.143, 2.306, 16.167], [1.453, 8.596, 7.512], [3.56, 4.339, 5.57], [6.026, 10.097, 10.833], [3.37, 10.364, 7.398], [7.727, 7.7, 10.32], [4.518, 7.212, 8.295], [3.714, 2.834, 6.257], [7.764, 1.313, 14.004], [9.535, 5.58, 12.549], [9.055, 1.219, 15.019], [8.267, 4.784, 11.895], [9.902, 1.026, 11.364], [9.671, 0.287, 9.948], [3.662, 9.752, 11.582], [3.457, 1.497, 5.327], [0.324, 9.854, 21.786], [3.828, 2.08, 21.994], [2.082, 5.954, 20.003], [0.381, 0.984, 18.065], [5.519, 0.735, 19.552], [7.327, 0.607, 23.374], [3.96, 3.307, 18.384], [7.323, 9.853, 21.787], [7.238, 6.32, 18.188], [5.609, 3.566, 20.249], [2.174, 3.762, 16.717], [5.575, 7.014, 23.805], [7.274, 4.734, 19.652], [3.826, 0.606, 23.373], [8.992, 2.19, 18.24], [7.329, 10.189, 19.611], [2.146, 7.351, 18.594], [2.075, 8.445, 22.27], [9.076, 3.198, 22.29], [9.074, 4.572, 23.759], [2.076, 1.757, 23.81], [9.126, 7.412, 18.342], [5.575, 8.444, 22.27], [0.313, 10.088, 19.627], [2.026, 2.161, 18.457], [5.579, 1.922, 17.728], [5.526, 7.335, 18.556], [3.911, 4.758, 19.764], [3.794, 10.13, 19.566], [7.324, 5.864, 23.384], [3.824, 5.864, 23.384], [5.658, 8.719, 20.043], [9.074, 7.013, 23.805], [5.574, 9.818, 23.737], [7.212, 3.386, 18.156], [2.073, 4.572, 23.759], [5.576, 3.196, 22.291], [3.79, 8.621, 18.154], [9.166, 5.947, 19.743], [2.07, 0.703, 19.938], [0.325, 5.863, 23.383], [5.533, 6.03, 20.026], [3.823, 4.604, 21.805], [0.326, 0.607, 23.373], [9.069, 0.738, 19.803], [6.576, 9.011, 15.542], [8.919, 7.737, 16.323], [0.324, 4.605, 21.804], [5.575, 4.572, 23.758], [7.326, 4.606, 21.804], [2.109, 8.68, 20.145], [0.325, 2.082, 21.994], [9.078, 9.817, 23.738], [2.074, 7.013, 23.803], [0.438, 8.553, 18.231], [3.825, 7.328, 21.988], [0.324, 7.327, 21.986], [9.075, 8.443, 22.27], [0.66, 5.97, 17.824], [9.049, 3.445, 20.099], [2.077, 3.196, 22.29], [9.076, 1.756, 23.812], [7.325, 7.327, 21.987], [7.327, 2.082, 21.996], [0.185, 3.552, 18.138], [5.512, 1.006, 15.809], [0.302, 4.804, 19.747], [5.578, 1.757, 23.812], [2.076, 9.819, 23.738], [2.022, 3.42, 20.104], [9.036, 8.687, 20.039], [3.82, 9.852, 21.785], [5.502, 2.714, 13.646], [4.906, 3.372, 16.169], [1.865, 1.131, 12.041], [5.222, 2.357, 15.092], [2.087, 10.038, 15.32], [3.562, 3.372, 10.725], [3.566, 0.911, 17.879], [7.384, 0.918, 17.922], [9.208, 8.444, 13.183], [5.879, 10.242, 14.931], [3.673, 3.791, 16.916], [4.34, 5.88, 14.194], [0.964, 4.537, 17.184], [7.517, 8.897, 17.968]]}, "structure_after_r2SCAN": {"cell_angstrom": [10.5, 10.5, 29.0], "elements": "Si O O O O Si O Si O O O O O O O O Si O O O O Si Si O Si Si Si Si O O O O O O O O O Si O O O Si Si O O O Si O Si Si Si Si O O Si O O O O O O O Si Si O O Si Si O Si O O O O O O O Hf O O O O O O Hf Hf Hf Hf Hf Hf Hf O O Hf Hf Hf Hf Hf Hf Hf Hf Hf Hf O O O O O Hf O O O Hf O O Hf O O O O O O O O O O O O O Hf O O Hf O O O O O Hf O O O O O O O O Be Cs Cs O O Cs Be Be Cs Be O", "tags": "00000110011001011111111110001000100000011011111001110100100101001111111022111212111212111222212111111221221221112122111222122212221122221112211211111111111111", "positions_angstrom": [[9.438, 1.567, 7.324], [3.667, 6.087, 7.483], [10.252, 8.343, 5.703], [7.912, 2.169, 7.476], [0.241, 3.894, 8.605], [9.137, 7.812, 9.514], [3.994, 6.081, 17.917], [0.986, 3.529, 7.231], [6.335, 0.138, 7.238], [6.921, 5.615, 11.574], [6.96, 1.907, 11.472], [3.45, 8.221, 9.006], [4.907, 9.695, 5.346], [10.443, 1.16, 13.921], [9.073, 8.654, 8.202], [0.453, 3.259, 12.364], [0.626, 4.915, 12.337], [5.397, 9.978, 13.436], [0.777, 5.258, 10.703], [1.26, 9.085, 12.343], [9.92, 9.1, 10.273], [6.388, 6.923, 10.761], [8.039, 8.984, 16.195], [1.806, 5.427, 13.193], [10.087, 4.903, 9.664], [6.342, 1.71, 7.593], [2.511, 9.424, 8.416], [1.383, 8.343, 5.906], [9.001, 10.2, 15.636], [2.467, 2.821, 7.354], [5.47, 8.047, 7.286], [5.261, 2.635, 6.777], [7.872, 3.688, 13.004], [9.355, 0.16, 6.543], [1.267, 4.969, 6.557], [10.402, 2.577, 6.468], [9.43, 6.233, 8.943], [3.481, 10.419, 5.758], [10.253, 1.352, 8.718], [1.892, 10.157, 9.734], [5.441, 6.537, 9.475], [2.72, 5.62, 6.236], [2.108, 10.013, 11.438], [8.84, 4.193, 10.454], [5.909, 1.746, 9.163], [5.548, 7.802, 11.831], [0.44, 1.655, 12.443], [7.583, 8.795, 5.958], [6.082, 9.27, 6.423], [7.001, 2.324, 13.027], [5.159, 9.409, 11.989], [6.752, 0.886, 10.276], [2.229, 6.995, 5.473], [8.111, 0.367, 9.608], [9.071, 9.065, 6.614], [2.196, 9.582, 5.188], [9.23, 2.293, 16.053], [1.453, 8.596, 7.512], [3.56, 4.339, 5.57], [6.026, 10.068, 10.785], [3.37, 10.364, 7.398], [7.738, 7.693, 10.309], [4.518, 7.212, 8.295], [3.714, 2.834, 6.257], [7.836, 1.259, 13.921], [9.561, 5.53, 12.553], [9.125, 1.179, 14.941], [8.289, 4.75, 11.892], [9.945, 1.007, 11.33], [9.695, 0.259, 9.929], [3.673, 9.69, 11.515], [3.457, 1.497, 5.327], [0.442, 9.859, 21.626], [3.947, 2.085, 21.835], [2.2, 5.959, 19.86], [0.498, 0.947, 17.912], [5.625, 0.728, 19.409], [7.446, 0.612, 23.215], [4.063, 3.281, 18.245], [7.441, 9.858, 21.628], [7.347, 6.301, 18.052], [5.728, 3.556, 20.079], [2.292, 3.727, 16.537], [5.693, 7.019, 23.646], [7.392, 4.731, 19.498], [3.945, 0.611, 23.214], [9.108, 2.176, 18.126], [7.446, 10.179, 19.476], [2.265, 7.326, 18.437], [2.194, 8.45, 22.111], [9.194, 3.203, 22.131], [9.192, 4.577, 23.6], [2.195, 1.762, 23.65], [9.246, 7.397, 18.199], [5.694, 8.449, 22.111], [0.432, 10.067, 19.473], [2.133, 2.132, 18.318], [5.703, 1.912, 17.629], [5.64, 7.318, 18.422], [4.026, 4.746, 19.608], [3.902, 10.113, 19.408], [7.443, 5.869, 23.225], [3.943, 5.87, 23.225], [5.769, 8.719, 19.888], [9.193, 7.018, 23.646], [5.692, 9.824, 23.578], [7.328, 3.377, 18.012], [2.192, 4.577, 23.6], [5.695, 3.201, 22.132], [3.908, 8.6, 17.989], [9.304, 5.939, 19.578], [2.181, 0.702, 19.8], [0.443, 5.868, 23.224], [5.636, 6.025, 19.885], [3.942, 4.609, 21.646], [0.445, 0.612, 23.214], [9.193, 0.727, 19.667], [6.658, 8.946, 15.413], [8.998, 7.687, 16.175], [0.443, 4.61, 21.644], [5.693, 4.577, 23.599], [7.444, 4.611, 21.645], [2.227, 8.681, 19.974], [0.444, 2.087, 21.835], [9.197, 9.822, 23.579], [2.192, 7.018, 23.644], [0.551, 8.524, 18.076], [3.944, 7.333, 21.829], [0.443, 7.332, 21.827], [9.194, 8.448, 22.111], [0.816, 5.935, 17.646], [9.169, 3.442, 19.94], [2.196, 3.201, 22.131], [9.195, 1.761, 23.653], [7.443, 7.332, 21.828], [7.446, 2.087, 21.836], [0.308, 3.522, 17.982], [5.62, 0.952, 15.723], [0.435, 4.79, 19.585], [5.697, 1.762, 23.653], [2.195, 9.824, 23.579], [2.134, 3.418, 19.945], [9.15, 8.68, 19.882], [3.939, 9.858, 21.626], [5.515, 2.586, 13.529], [5.01, 3.34, 16.023], [1.919, 1.1, 12.007], [5.282, 2.276, 14.997], [2.203, 9.973, 15.243], [3.677, 3.359, 10.984], [3.666, 0.884, 17.734], [7.502, 0.902, 17.798], [9.25, 8.398, 13.153], [5.944, 10.189, 14.855], [3.778, 3.744, 16.779], [4.4, 5.867, 14.248], [1.088, 4.497, 17.017], [7.626, 8.874, 17.832]]}, "run_times": ["melt and quench of 2 cells with the learned potential PET-MAD, 64 runs (158 atoms): 2,095 to 4,221 s each on 4 vCPUs (AMD EPYC, Intel Xeon).", "r²SCAN relaxation, 125 runs (158 atoms): 93 to 1,151 s each on 16 vCPUs (AMD EPYC, Intel Xeon).", "HSE06 single point, 4 runs (158 atoms): 336 to 896 s each on 16 vCPUs (AMD EPYC, Intel Xeon)."]}